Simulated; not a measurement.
{"formula": "Rb4Re6S13", "space_group": "C2/c", "property": "band gap", "method": {"name": "HSE06, without phonons or spin–orbit coupling, but for the values that name the coupling", "program": "dft", "known_error": "In our tests on 150 semiconductors to which it gave 1 to 4 eV, HSE06 missed the measured gap by 0.3 eV on average, and was up to about 1 eV too narrow in ionic ones."}, "notes": ["The change that spin–orbit coupling makes to the gap is from HSE06 made self-consistent with it.", "In our tests on 16 gaps under 4 eV, HSE06 with the coupling was 0.2 eV narrower than measured on average, and it can be 1 eV narrower in an ionic crystal.", "Coordinates of k are in the reciprocal axes of the conventional cell."], "structure": {"cell": {"a": 9.69, "b": 16.722, "c": 13.952, "beta": 99.53}, "sites": [["Rb", "8f", 0.227, 0.0289, 0.3379], ["Rb", "8f", 0.2354, 0.3617, 0.3833], ["Re", "8f", 0.1211, 0.2213, 0.0761], ["Re", "8f", 0.1355, 0.2097, 0.8912], ["Re", "8f", 0.1659, 0.3489, 0.9791], ["S", "4e", 0, 0.8582, 0.25], ["S", "8f", 0.052, 0.1911, 0.3224], ["S", "8f", 0.0541, 0.2794, 0.5496], ["S", "8f", 0.061, 0.4834, 0.9465], ["S", "8f", 0.0993, 0.0954, 0.991], ["S", "8f", 0.1535, 0.3505, 0.1494], ["S", "8f", 0.1848, 0.3312, 0.811]], "relaxed_in": "r²SCAN+rVV10", "starting_structure": "a calculated one from the Materials Project"}, "values": {"band_gap_eV": 2.18, "gap_type": "indirect", "valence_top_at": "Γ", "conduction_bottom_at": "zone-boundary point k = (0.5, 0.5, −0.5)", "least_direct_gap_eV": 2.28, "least_direct_gap_at": "zone-boundary point k = (0, 1, 0)", "band_gap_with_spin_orbit_eV": 2.12, "least_direct_gap_with_spin_orbit_eV": 2.21}, "ground_state": {"method": "r²SCAN+rVV10", "program": "dft", "energy_above_hull_meV_per_atom": 4, "band_gap_eV": 1.57, "band_gap_with_spin_orbit_eV": 1.53, "magnetic_order": "none"}, "run_times": {"this_property": ["HSE06 single point with band energies (46 atoms, 9 k-points, bands at 7 k-points): 65 s on 32 vCPUs (AMD EPYC).", "HSE06 single point with band energies (46 atoms, 3 k-points, bands at 2 k-points): 55 s on 16 vCPUs (AMD EPYC).", "HSE06+SOC single point with band energies (46 atoms, 3 k-points, bands at 2 k-points): 3.6 min on 32 vCPUs (AMD EPYC).", "Together these used 2.8 vCPU-hours."]}}